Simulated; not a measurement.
{"formula": "Ag3Sc3HfS8", "space_group": "C2/m", "property": "band gap", "method": {"name": "HSE06, without phonons or spin–orbit coupling, but for the values that name the coupling", "program": "dft", "known_error": "In our tests on nine compounds of Cu with an early transition metal, HSE06 was usually too wide, by 0.3 eV on average, and in two such oxides of Ag it was within 0.25."}, "notes": ["The change that spin–orbit coupling makes to the gap is from HSE06 made self-consistent with it.", "Coordinates of k are in the reciprocal axes of the conventional cell."], "caution": "The crystal's structure or ground state is in some doubt; see the notes after the results.", "values": {"band_gap_eV": 2.04, "gap_type": "indirect", "valence_top_at": "zone-boundary point k = (1, 0, −0.5)", "conduction_bottom_at": "zone-boundary point k = (0, 0, 0.5)", "least_direct_gap_eV": 2.17, "least_direct_gap_at": "zone-boundary point k = (0, 0, 0.5)", "band_gap_with_spin_orbit_eV": 2.03, "least_direct_gap_with_spin_orbit_eV": 2.16}, "structure": {"cell": {"a": 13.014, "b": 7.448, "c": 10.083, "beta": 139.42}, "sites": [["Ag", "2a", 0, 0, 0], ["Ag", "4e", 0.25, 0.25, 0], ["Sc", "2c", 0, 0, 0.5], ["Sc", "4f", 0.25, 0.25, 0.5], ["Hf", "2d", 0, 0.5, 0.5], ["S", "4i", 0.0383, 0, 0.2832], ["S", "4i", 0.4615, 0, 0.7126], ["S", "8j", 0.2102, 0.2523, 0.7164]], "relaxed_in": "r²SCAN", "starting_structure": "a calculated one from the Alexandria database"}, "ground_state": {"method": "r²SCAN", "program": "dft", "energy_above_hull_meV_per_atom": 39, "band_gap_eV": 1.34, "band_gap_with_spin_orbit_eV": 1.33, "magnetic_order": "none"}, "notes_on_the_results": {"notes": ["The remaining notes are on the crystal's structure and ground state.", "The crystal's relaxation moved far from the starting structure."]}, "run_times": {"this_property": ["HSE06 single point with band energies, 2 runs (15 atoms): 22 s (16 k-points, bands at 2 k-points) and 61 s (48 k-points, bands at 1 k-point) on 16 vCPUs (AMD EPYC).", "HSE06+SOC single point with band energies (15 atoms, 16 k-points, bands at 2 k-points): 83 s on 32 vCPUs (AMD EPYC).", "Together these used 66 vCPU-minutes."]}}